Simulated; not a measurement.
{"material": "amorphous W₅₂Ta₂₆Si₁₅P₇", "nominal_atomic_percent": {"P": 7.0, "Si": 15.0, "Ta": 26.0, "W": 52.0}, "how_its_cells_were_made": "The learned potential PET-MAD-S 1.6 cooled 6 melts of about 100 atoms (starting temperature 3300 to 3700 K) at 36 to 41 K/ps, with its pressure corrected to DFT's, to 45% of their starting temperature, and then to 300 K in a few ps. VASP, in r²SCAN at one k-point, without spin, then relaxed each glass's atoms and volume at 0 K. So fast a quench leaves more disorder than a real glass has, and the composition may really crystallise or unmix.", "cell": "Number 5 of 6. One cell's values scatter about the glass's.", "atoms_in_the_cell": {"P": 7, "Si": 15, "Ta": 25, "W": 51}, "structure": {"method": "A learned potential's quench, relaxed in r²SCAN by VASP.", "cubic_cell_side_angstrom": 11.607, "positions_angstrom": {"P": [[1.09, 7.89, 9.42], [10.59, 4.47, 5.18], [1.02, 2.8, 11.12], [5.33, 5.4, 4.6], [4.9, 5.6, 9.67], [8.86, 10.88, 10.27], [1.83, 10.21, 5.02]], "Si": [[1.81, 4.05, 7.85], [7.33, 5.15, 5.9], [10.27, 10.0, 6.86], [5.25, 9.48, 11.04], [0.1, 1.06, 2.92], [6.59, 10.33, 3.41], [3.82, 4.8, 1.22], [1.91, 5.2, 3.61], [5.76, 0.74, 0.26], [7.51, 3.78, 10.64], [3.13, 8.49, 1.72], [8.01, 1.78, 1.99], [8.0, 7.17, 8.95], [1.53, 10.99, 9.42], [6.98, 0.2, 6.97]], "Ta": [[3.11, 10.78, 7.17], [8.67, 3.02, 6.26], [10.62, 10.71, 0.45], [5.04, 0.39, 5.28], [5.7, 3.14, 6.03], [0.58, 0.24, 7.06], [1.37, 10.27, 2.46], [10.51, 2.09, 0.79], [2.85, 6.41, 8.35], [0.98, 3.02, 4.75], [10.38, 7.65, 8.26], [9.31, 0.61, 8.01], [9.38, 5.67, 10.31], [11.09, 5.84, 2.86], [3.99, 3.42, 3.5], [5.9, 8.36, 1.66], [1.01, 8.83, 7.0], [4.01, 9.67, 3.86], [3.51, 2.16, 0.7], [1.45, 7.77, 4.03], [2.67, 0.96, 3.47], [8.48, 8.39, 3.31], [7.07, 4.89, 8.39], [10.22, 0.85, 5.3], [3.45, 7.91, 5.96]], "W": [[5.21, 2.49, 10.22], [3.8, 11.48, 10.34], [7.94, 7.53, 6.43], [4.01, 10.84, 1.35], [0.73, 5.89, 6.14], [11.1, 7.67, 11.25], [0.22, 5.55, 9.11], [9.88, 2.87, 3.43], [8.66, 4.19, 1.27], [5.57, 9.51, 6.89], [8.35, 8.55, 10.97], [4.25, 3.82, 8.2], [1.59, 6.5, 1.2], [6.07, 7.89, 4.55], [7.69, 1.02, 4.48], [5.72, 7.95, 9.0], [9.27, 11.29, 2.7], [8.1, 9.6, 8.21], [7.4, 10.54, 0.92], [9.62, 5.37, 7.22], [1.34, 3.3, 2.0], [5.45, 1.04, 2.75], [6.26, 5.71, 2.24], [1.67, 9.3, 11.43], [2.27, 1.88, 9.25], [5.35, 6.33, 6.92], [2.58, 4.57, 10.54], [11.23, 1.13, 9.85], [3.24, 4.87, 5.81], [11.31, 2.93, 7.36], [6.5, 11.2, 9.57], [8.88, 6.74, 1.27], [4.81, 1.04, 7.95], [3.93, 7.04, 11.36], [7.0, 3.49, 3.68], [2.91, 2.08, 6.35], [11.32, 4.76, 0.24], [8.16, 1.37, 11.07], [3.89, 6.65, 3.09], [9.6, 3.21, 9.25], [6.73, 6.16, 11.24], [1.43, 0.57, 0.52], [10.41, 7.64, 5.28], [10.93, 8.54, 2.08], [3.35, 9.0, 9.17], [8.17, 10.15, 5.42], [7.12, 2.24, 8.52], [6.07, 3.26, 1.08], [11.07, 10.01, 4.49], [8.69, 5.64, 4.0], [10.9, 9.99, 9.36]]}}, "density": {"method": "The volume that VASP's r²SCAN gave after the learned potential's quench.", "known_error": "Against 31 measured amorphous metals it was 3% high on average, and its root-mean-square error in a change was 9%.", "g_per_cm3": 15.4}, "resistivity": {"method": "Calculated by the Kubo–Greenwood formula, in r²SCAN without spin, by our plane-wave PAW DFT code, at 500 eV on a shifted 3×3×3 mesh. The formula's delta function is broadened to a half-width of 0.1 eV at 1/e of its height. The conductivity is averaged over the axes. The structure is VASP's relaxed one, with no thermal motion, so the temperature enters only by the Fermi function. Spin–orbit coupling, localisation beyond the cell, and a real sample's impurities, voids and surfaces are left out.", "known_error": "It narrowly missed our bar on 93 measured amorphous metals with under 40% of Mn, Fe and Co. It was about 10% low on average, and the root-mean-square error of the logarithm was 26% (32% among films), against 53% for one constant. By a split made afterwards, the 71 that are based on transition metals give 21% against 28%, with 83% of clearly different pairs in the right order, where our bar is 85%. All ten that measure over 300 µΩ cm came out at 0.4 to 0.7 of that. Only one of the 93 held nitrogen, and none was a boride or phosphide of an early transition metal.", "cautions": ["Some of these results are doubtful; see the notes after them."], "at_300_k_microohm_cm": 175.0, "at_other_broadenings_microohm_cm": {"0.05 eV": 192.0, "0.2 eV": 167.0, "0.4 eV": 157.0}, "notes_on_the_results": {"cautions": ["In this cell, the program found no broadening at which the conductivity is level at 300 K.", "Among the checked alloys that were calculated at 100 to 200 µΩ cm, one constant did as well as this method (22%), so a small difference from another such alloy may not be real."]}}, "density_of_states": {"method": "Our sums over the same levels, in r²SCAN without spin, by our plane-wave PAW DFT code, each broadened by exp(−x²/s²) with s = 0.15 eV, and counting both spins.", "known_error": "It wasn't checked against measurements. A measured Sommerfeld coefficient is larger than the bare one, by the electrons' coupling to vibrations and spins.", "at_the_fermi_level_per_ev_and_atom": 0.55}, "run_times": ["r²SCAN ground state and Kubo–Greenwood sums in our DFT code (98 atoms): 226 s on 16 vCPUs (AMD EPYC)."]}